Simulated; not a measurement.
{"formula": "Ba5Te4I", "space_group": "Immm", "property": "optical response and colour of a metal", "method": {"name": "r²SCAN+rVV10", "program": "dft", "known_error": "In our tests on 21 metals, its reflectance near 633 nm missed the measured one by 4 percentage points in the median, but by 19 to 28 in copper, TiN and AuAl₂, and in an earlier test by 38 in VN."}, "notes": ["The spectrum is that of independent particles, without local fields or spin–orbit coupling. The free electrons' damping isn't calculated, but taken as 0.1 eV. The transitions between bands are smeared by 0.1 eV, and their lifetimes, which would smooth peaks and dips, are left out.", "A reflectance is a flat surface's at normal incidence, and the colour is that of its mirror reflection in daylight. They and ε are means over polarisations. The film is free-standing and has that mean ε, and the sunlight is AM1.5G. The sphere is far smaller than the wavelength, and a value for a range is a mean over photon energy.", "The lowest plasmon is taken as the first energy at which ε₁ rises through zero with an ε₂ under 2, or under 5 if that zero is sharp. The strongest peak of energy loss can lie far higher."], "caution": "The crystal's structure or ground state is in some doubt; see the notes after the results.", "values": {"unscreened_plasma_energy_of_free_electrons_eV": 2.4, "least_unscreened_plasma_energy_over_polarisations_eV": 2.28, "polarisation_of_plasmon_and_onset": "none, as they are those of the mean ε", "lowest_plasmon_eV": 1.1, "interband_onset_eV": null, "width_of_clear_window_above_plasmon_eV": 1.77, "reflectance_percent": {"450 nm": 20, "550 nm": 15, "633 nm": 12, "650 nm": 11}, "permittivity_at_633_nm": {"ε1": 4.2, "ε2": 0.13}, "interband_ε2": {"0.5 eV": 0.71, "0.75 eV": 0.24, "1 eV": 0.11, "1.25 eV": 0.06, "1.5 eV": 0.05, "2 eV": 0.06, "3 eV": 1.8, "5 eV": 6.2}, "colour_CIELAB": {"L*": 45, "a*": 0, "b*": -12, "C*": 12}, "sunlight_absorbed_by_an_opaque_piece_percent": 77, "daylight_through_a_10_nm_film_percent": 94, "width_of_hyperbolic_range_eV": 0.0, "absorption_of_a_small_sphere_in_water_um2_per_um3": {"400 to 700 nm": 1.3, "700 to 1350 nm": 4.5}, "mean_interband_ε2_from_800_to_2500_nm": 0.18}, "structure": {"cell": {"a": 4.949, "b": 6.985, "c": 24.726}, "sites": [["Ba", "2a", 0, 0, 0], ["Ba", "4i", 0, 0, 0.1991], ["Ba", "4i", 0, 0, 0.3937], ["Te", "4j", 0.5, 0, 0.0981], ["Te", "4j", 0.5, 0, 0.2993], ["I", "2d", 0.5, 0, 0.5]], "relaxed_in": "r²SCAN+rVV10", "starting_structure": "a calculated one from the Alexandria database"}, "ground_state": {"method": "r²SCAN+rVV10", "program": "dft", "energy_above_hull_meV_per_atom": 7, "magnetic_order": "none"}, "notes_on_the_results": {"notes": ["The free electrons' plasma energy is 2.40 eV (2.4 along a, 2.5 along b and 2.3 along c). With the transitions between bands, the lowest plasmon lies at 1.10 eV, where the mean ε₁ rises through zero and ε₂, with the free electrons' part, is 0.51. By axis, the lowest plasmons are: 1.11 eV along a, 1.09 eV along b and 1.12 eV along c.", "Up to 8 eV, the mean ε₂ of the transitions between bands has a local peak of 7.2 at 5.6 eV. It is already over 1 at 0.3 eV, the lowest energy that is looked at, so no onset is given. But it falls under 1 higher up. Counting only energies below 5 eV, it stays there longest from 0.44 eV, and that stretch ends at 2.87 eV. It stays under 1 from the plasmon up to 2.87 eV, which is a clear window of 1.77 eV.", "Between 0.5 and 5 eV, a small sphere of it in water absorbs with its most prominent peak at 0.87 eV, where its cross-section for each volume is 83 μm² per μm³ and ε is −3.5 + 0.99i for the polarisation that absorbs most. The sphere's plasmon needs ε₁ near −3.5 and a small ε₂.", "From 6.56 eV to 6.74 eV, ε₁ is negative for one polarisation and positive for another. But to count as hyperbolic it has to be larger in size than ε₂ in both, and no such range is 0.05 eV wide. Within that stretch it comes nearest at 6.68 eV, where ε is −0.41 + 6.8i along a, 0.10 + 5.9i along b and 0.37 + 6.4i along c.", "The remaining notes are on the crystal's structure and ground state.", "Another structure of this formula, one built by analogy with a form of Ba₅Se₄I, in space group C2/m, lies 6 meV per atom below the crystal."]}, "run_times": {"this_property": ["r²SCAN+rVV10 single point with independent-particle optics (10 atoms, 200 k-points, 100-point k-mesh for the optics, 203 bands, k·p interpolation between the k-points): 47 s on 16 vCPUs (Intel Xeon)."]}}